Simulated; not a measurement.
{"material": "amorphous Si₉₃B₇ oxynitride with 33% N", "family": "silicate glasses and oxynitrides", "design": {"base": "Si", "second": "B", "second_percent": 7, "third": null, "third_percent": 0, "fourth": null, "fourth_percent": 0, "nitrogen": 33}, "nominal_atomic_percent": {"B": 2.61, "N": 20.72, "O": 42.06, "Si": 34.62}, "method": "One cell of this glass, which learned potentials quenched from the melt and DFT then relaxed. One cell's values scatter about the glass's. Springs kept the hot anions from pairing. So fast a quench leaves more disorder than a real glass has, and the composition may really crystallise or unmix. VASP then calculated the cells in r²SCAN+rVV10 at one k-point, without spin. A cell counts as relaxed if no force is over 0.15 eV/Å. A learned potential proposes how the ions follow a strain or a field, and directions in which it slides are pinned. That can leave one cell's modulus a fifth too high. The moduli are Voigt's averages, an upper bound. Neighbours are counted within 1.32 times the cation's usual distance to its three nearest anions, and their means are over the cations. The mean bond length averages each kind of bond's median. The formation energy is from the elements' crystals and molecules, whose runs had their own cutoff and k-meshes, with no correction. The electrons' responses are plain r²SCAN's. The spectrum is of independent electrons on a finer mesh, with the empty bands raised by HSE06's shift. Tauc's line is fitted where α is 30,000 to 200,000 per cm, and no gap is given where it ends well below the cells' lowest transitions. The index is at 633 nm, from ε∞ in a finite field, with that spectrum's dispersion.", "check_against_measurements": {"summary": "Against measurements on dense films and bulk glasses of oxides and oxynitrides, this method's mean error, and its root-mean-square error in a change, were: density 1% low and 5% (45 cases); Young's modulus 18% low and 21% (29 cases); index 1% high and 3% (34 cases); dielectric constant κ 3% low and 37% (76 cases); Tauc gap 13% low and 23% (31 cases, and 1 with no value). Over amorphous materials of all sorts, they were 1% high and 2% for 50 bond lengths, and 1% high and 13% for 53 coordination numbers. No formation energy or thermal conductivity was compared.", "properties": {"density": {"bar": "met", "least_change_taken_as_resolved": "12%"}, "Young's modulus": {"bar": "missed, with an error in a change of 21% (23% among films), against a bar of 11% and 64% for predicting no change", "least_change_taken_as_resolved": "26%"}, "refractive index": {"bar": "missed, with an error in a change of 4.1% among films, against a bar of 3.5% and 19% for predicting no change", "least_change_taken_as_resolved": "7%"}, "dielectric constant κ": {"bar": "missed, with an error in a change of 37% (45% among films), against a bar of 15% and 90% for predicting no change", "least_change_taken_as_resolved": "45%"}, "Tauc gap": {"bar": "missed, with an error in a change of 23%, against a bar of 9% and 39% for predicting no change", "least_change_taken_as_resolved": "26%"}, "mean bond length": {"bar": "missed, with an error in a change of 2.7% among films, against a bar of 2% and 22% for predicting no change", "least_change_taken_as_resolved": "4%"}, "mean coordination number": {"bar": "missed, with an error in a change of 13% (15% among films), against a bar of 10% and 69% for predicting no change", "least_change_taken_as_resolved": "17%"}}}, "caution": "Some of these results are doubtful; see the notes after them.", "atoms_in_the_cell": {"B": 3, "N": 21, "O": 43, "Si": 35}, "density_g_per_cm3": 2.51, "youngs_modulus_gpa": 110.709, "mean_coordination": 3.921, "mean_bond_length_angstrom": 1.655, "formation_energy_ev_per_atom": -2.219, "bulk_modulus_gpa": 74.35, "shear_modulus_gpa": 44.219, "failures": [], "structure_from_the_learned_potential": {"cubic_cell_side_angstrom": 10.995, "positions_angstrom": {"B": [[5.661, 3.521, 1.586], [3.805, 4.043, 3.121], [1.886, 4.969, 6.093]], "N": [[8.802, 5.125, 10.261], [4.415, 6.994, 0.766], [9.389, 0.17, 4.017], [2.697, 3.179, 3.429], [5.12, 3.446, 2.899], [6.987, 10.326, 3.945], [10.486, 1.567, 6.231], [1.873, 0.692, 10.756], [3.201, 9.661, 0.355], [5.731, 9.773, 6.493], [5.976, 3.568, 5.721], [2.964, 7.91, 2.997], [4.13, 10.267, 8.884], [10.708, 2.698, 9.823], [3.237, 5.107, 9.928], [0.27, 5.289, 10.646], [0.93, 9.685, 1.964], [3.727, 7.812, 7.273], [8.121, 8.398, 4.862], [7.727, 0.874, 6.215], [4.462, 1.766, 4.902]], "O": [[2.053, 5.963, 1.284], [0.25, 7.442, 3.05], [5.115, 9.217, 2.128], [9.231, 7.141, 6.894], [0.127, 2.343, 3.652], [1.35, 3.858, 5.599], [9.701, 6.106, 4.567], [7.329, 4.876, 7.872], [10.24, 7.585, 0.531], [8.603, 3.518, 6.024], [8.398, 1.377, 10.637], [5.814, 9.185, 10.641], [9.169, 9.097, 2.297], [2.172, 2.795, 8.96], [0.611, 4.884, 3.278], [3.728, 10.081, 4.254], [2.888, 10.306, 6.681], [0.913, 7.416, 7.336], [1.842, 3.34, 0.471], [5.398, 1.361, 7.443], [2.215, 5.169, 7.484], [2.173, 6.152, 5.492], [5.012, 4.351, 0.718], [1.358, 9.639, 9.159], [2.95, 0.706, 2.372], [3.753, 5.395, 3.077], [6.066, 5.84, 9.88], [10.108, 0.109, 8.833], [7.215, 2.05, 3.807], [9.538, 5.64, 1.945], [10.158, 8.267, 8.925], [1.302, 9.23, 4.698], [6.888, 10.662, 8.669], [7.354, 5.864, 5.514], [1.887, 0.802, 4.709], [10.486, 5.361, 8.202], [8.71, 2.253, 8.253], [6.737, 3.287, 9.758], [5.394, 8.074, 4.441], [4.081, 3.536, 7.491], [10.285, 9.993, 10.962], [6.69, 2.701, 1.237], [5.745, 0.908, 10.589]], "Si": [[2.409, 6.972, 6.946], [1.37, 2.28, 10.305], [5.647, 10.524, 9.722], [10.598, 1.193, 4.677], [8.602, 6.887, 5.446], [3.115, 1.545, 3.794], [6.502, 0.182, 7.168], [1.855, 4.933, 0.077], [2.192, 10.761, 1.25], [7.773, 0.714, 4.517], [4.854, 2.528, 6.482], [3.33, 6.554, 2.051], [7.307, 4.455, 6.314], [4.628, 8.73, 0.659], [1.395, 8.557, 3.196], [9.508, 1.503, 9.44], [9.882, 6.01, 0.393], [10.421, 9.045, 1.252], [10.49, 6.016, 3.199], [10.731, 9.713, 9.423], [3.011, 4.104, 8.539], [10.455, 7.007, 7.907], [4.151, 9.415, 7.324], [2.676, 10.334, 9.841], [6.501, 9.098, 5.079], [4.721, 5.622, 10.745], [10.286, 4.422, 9.559], [1.142, 3.575, 3.979], [2.414, 10.307, 5.181], [6.914, 2.038, 10.772], [4.338, 8.808, 3.472], [8.58, 9.619, 3.697], [5.802, 2.715, 4.242], [7.268, 4.798, 9.478], [8.971, 2.047, 6.667]]}}, "structure_relaxed_by_dft": {"cubic_cell_side_angstrom": 10.973, "positions_angstrom": {"B": [[5.643, 3.517, 1.591], [3.79, 4.024, 3.127], [1.858, 4.974, 6.064]], "N": [[8.783, 5.111, 10.224], [4.421, 6.989, 0.783], [9.411, 0.149, 4.03], [2.678, 3.163, 3.429], [5.099, 3.419, 2.9], [6.994, 10.312, 3.939], [10.496, 1.559, 6.222], [1.877, 0.695, 10.732], [3.2, 9.646, 0.349], [5.726, 9.765, 6.479], [5.974, 3.536, 5.712], [2.954, 7.898, 3.0], [4.133, 10.25, 8.867], [10.684, 2.687, 9.822], [3.233, 5.111, 9.906], [0.263, 5.268, 10.626], [0.93, 9.672, 1.976], [3.72, 7.804, 7.26], [8.103, 8.364, 4.836], [7.741, 0.871, 6.209], [4.429, 1.756, 4.904]], "O": [[2.051, 5.968, 1.276], [0.239, 7.43, 3.031], [5.096, 9.225, 2.137], [9.193, 7.117, 6.882], [0.114, 2.341, 3.632], [1.31, 3.867, 5.578], [9.694, 6.081, 4.568], [7.315, 4.863, 7.844], [10.239, 7.57, 0.519], [8.612, 3.519, 5.999], [8.373, 1.368, 10.613], [5.812, 9.162, 10.623], [9.152, 9.071, 2.287], [2.149, 2.812, 8.94], [0.612, 4.88, 3.237], [3.692, 10.065, 4.264], [2.877, 10.31, 6.687], [0.899, 7.411, 7.308], [1.85, 3.339, 0.48], [5.403, 1.358, 7.447], [2.215, 5.173, 7.458], [2.156, 6.158, 5.464], [4.987, 4.354, 0.731], [1.359, 9.623, 9.131], [2.947, 0.693, 2.373], [3.739, 5.378, 3.084], [6.053, 5.834, 9.856], [10.076, 0.106, 8.805], [7.215, 2.043, 3.798], [9.495, 5.642, 1.936], [10.129, 8.247, 8.909], [1.28, 9.181, 4.718], [6.895, 10.638, 8.661], [7.326, 5.842, 5.483], [1.811, 0.774, 4.688], [10.477, 5.343, 8.175], [8.711, 2.276, 8.237], [6.708, 3.277, 9.73], [5.38, 8.066, 4.44], [4.073, 3.527, 7.481], [10.279, 9.982, 10.939], [6.684, 2.713, 1.235], [5.724, 0.907, 10.578]], "Si": [[2.397, 6.972, 6.922], [1.365, 2.281, 10.293], [5.646, 10.502, 9.706], [10.656, 1.159, 4.675], [8.577, 6.86, 5.429], [3.091, 1.531, 3.792], [6.514, 0.184, 7.156], [1.852, 4.931, 0.077], [2.184, 10.736, 1.246], [7.791, 0.714, 4.51], [4.846, 2.514, 6.479], [3.327, 6.54, 2.059], [7.299, 4.434, 6.289], [4.623, 8.719, 0.667], [1.385, 8.537, 3.2], [9.49, 1.501, 9.424], [9.857, 5.998, 0.383], [10.41, 9.026, 1.249], [10.46, 6.004, 3.186], [10.709, 9.694, 9.396], [3.006, 4.108, 8.521], [10.423, 6.99, 7.886], [4.152, 9.404, 7.311], [2.677, 10.317, 9.815], [6.498, 9.086, 5.068], [4.713, 5.622, 10.73], [10.266, 4.402, 9.53], [1.122, 3.572, 3.955], [2.378, 10.272, 5.196], [6.894, 2.037, 10.753], [4.322, 8.801, 3.476], [8.583, 9.599, 3.694], [5.791, 2.684, 4.234], [7.25, 4.789, 9.449], [8.988, 2.05, 6.653]]}}, "notes_on_the_results": {"known_limit": "Over the 6 cells of amorphous Si₉₃B₇ oxynitride with 33% N, 3 of the 16 B atoms have only two neighbours. The learned potential's fast quench often leaves such atoms, so boron's coordination here, and the properties that depend on it, needn't be a real glass's."}, "run_times": ["melt and quench on the learned potential PET-MAD-S 1.6 (with VASP's single points, to correct its pressure), 6 runs (97 to 102 atoms): 6,580 to 8,179 s each on 4 vCPUs (AMD EPYC).", "r²SCAN+rVV10 relaxation in VASP, 6 runs (97 to 102 atoms): 197 to 536 s each on 16 vCPUs (AMD EPYC, Intel Xeon).", "r²SCAN response to a field in VASP, 4 runs (97 to 102 atoms): 705 to 1,636 s each on 16 vCPUs (AMD EPYC, Intel Xeon).", "r²SCAN response to a field in VASP (again, by damped steps, as the Born charges had missed their sum rule), 2 runs (102 atoms): 947 to 2,357 s each on 16 vCPUs (AMD EPYC, Intel Xeon).", "r²SCAN+rVV10 force constants in VASP, 4 runs (97 to 102 atoms): 547 to 633 s each on 16 vCPUs (AMD EPYC, Intel Xeon).", "r²SCAN+rVV10 elastic constants in VASP, 6 runs (97 to 102 atoms): 547 to 1,328 s each on 16 vCPUs (AMD EPYC, Intel Xeon).", "HSE06 levels in VASP, 4 runs (97 to 102 atoms): 136 to 168 s each on 16 vCPUs (AMD EPYC, Intel Xeon).", "r²SCAN optical spectrum in VASP, 4 runs (97 to 102 atoms): 369 to 815 s each on 16 vCPUs (AMD EPYC, Intel Xeon)."]}